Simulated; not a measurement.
{"formula": "In4AsP3", "space_group": "Amm2", "property": "spin–orbit splittings at the band edges", "method": {"name": "r²SCAN with spin–orbit coupling", "program": "dft", "known_error": "In our tests on 11 semiconductors with no atom heavier than tellurium, r²SCAN's split-off energies were typically 5% under the measured ones (in Carrier and Wei, arXiv:cond-mat/0403409), while its gaps are usually too narrow, and its spin splittings have had only one test against measurement (Sakano et al., arXiv:1205.3005)."}, "notes": ["The bands, and so the gap, were made self-consistent with spin–orbit coupling, with no atom moved."], "caution": "The crystal's structure or ground state is in some doubt; see the notes after the results.", "values": {"r²SCAN_gap_without_the_coupling_eV": 0.8, "r²SCAN_gap_with_the_coupling_eV": 0.75, "valence_top_at": "Γ", "conduction_bottom_at": "Γ", "valence_split_off_energy_eV": 0.17, "valence_spin_splitting_meV": 0, "valence_spin_splitting_coefficient_α_eV_Å": "under 0.05", "conduction_spin_splitting_meV": 0, "conduction_spin_splitting_coefficient_α_eV_Å": "under 0.05"}, "structure": {"cell": {"a": 4.196, "b": 8.392, "c": 11.87}, "sites": [["In", "2a", 0, 0, 0], ["In", "2a", 0, 0, 0.4954], ["In", "4e", 0.5, 0.2456, 0.2437], ["As", "2b", 0.5, 0, 0.8704], ["P", "2b", 0.5, 0, 0.371], ["P", "4d", 0, 0.2493, 0.6208]], "relaxed_in": "r²SCAN+rVV10", "starting_structure": "a calculated one from the Materials Project"}, "ground_state": {"method": "r²SCAN+rVV10", "program": "dft", "energy_above_hull_meV_per_atom": 4, "magnetic_order": "none"}, "notes_on_the_results": {"notes": ["Without the coupling, the valence edge at Γ has three levels within 35 meV. With it, the second pair of levels there lies 30 meV lower than the first, and the third 192 meV lower. That fits one threefold level which the crystal field has split, with a split-off energy of 175 meV, though the levels' orbitals weren't examined.", "Without the coupling, the conduction edge isn't a threefold level that lies clear of the other bands, so it gets no split-off energy.", "Spins at the valence edge: the band's two branches lie within 1 meV of each other. Near Γ they have no splitting that is linear in k, or one with a coefficient under 0.05 eV Å.", "Spins at the conduction edge: the band's two branches lie within 1 meV of each other. Near Γ they have no splitting that is linear in k, or one with a coefficient under 0.05 eV Å.", "The remaining notes are on the crystal's structure and ground state.", "At its size, the gap in r²SCAN+rVV10 is typically 20 to 40% too narrow, by our tests, and can be under half the real one."]}, "run_times": {"this_property": ["r²SCAN single point, 2 runs (8 atoms): 4 s (54 k-points) and 13 s (225 k-points) on 4 vCPUs (AMD EPYC).", "r²SCAN single point with band energies (8 atoms, 120 k-points, bands at 124 k-points): 11 s on 16 vCPUs (AMD EPYC).", "r²SCAN single point with band energies (8 atoms, 120 k-points, bands at 4 k-points): 6 s on 4 vCPUs (AMD EPYC).", "r²SCAN+SOC single point with band energies (8 atoms, 80 k-points, with a search for the band edges): 86 s on 16 vCPUs (AMD EPYC).", "Together these used 27 vCPU-minutes."]}}